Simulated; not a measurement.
{"formula": "Zr2Mn3Al", "space_group": "P6_3/mmc", "property": "plasma frequency and Fermi velocity", "method": {"name": "r²SCAN", "program": "The DFT code and BoltzTraP2 26.3.1", "known_error": "In our tests on 28 metals, its plasma frequencies missed the measured ones by 13% in the median and were mostly too high, most of all in the magnets Fe and FeSn, at 1.7 and 2.6 times the measured."}, "notes": ["BoltzTraP2 interpolated the bands from 455 irreducible k-points. The sums over the Fermi surface are at 300 K, without spin–orbit coupling. The plasma frequency is Drude's, unscreened. All electrons are taken to have one mean free path λ, which isn't calculated. Correlations that make electrons heavier are left out.", "These are the figures of the magnetic order that is given, and can change much with that order.", "The remaining notes are on the crystal's structure and ground state.", "A non-collinear magnetic order, of which none was calculated, may be lower.", "r²SCAN can give a metal moments that are too large, or that the real one lacks, and can choose the wrong order.", "r²SCAN's large moments on Mn made several metals' volumes over 5% too large in our tests."], "caution": "The crystal's structure or ground state is in some doubt; see the notes after the results.", "structure": {"cell": {"a": 5.249, "c": 8.503}, "sites": [["Zr", "4f", "1/3", "2/3", 0.0672], ["Mn", "6h", 0.8287, 0.6574, 0.25], ["Al", "2a", 0, 0, 0]], "relaxed_in": "r²SCAN", "starting_structure": "a calculated one from the Open Quantum Materials Database"}, "values": {"plasma_frequency_eV": 1.95, "rms_fermi_velocity_1e5_m_per_s": 1.94, "resistivity_times_mean_free_path_1e-16_ohm_m2": 26.7, "lowest_plasma_frequency_eV": 1.9, "highest_plasma_frequency_eV": 2.05, "resistivity_times_mean_free_path_along_best_axis_1e-16_ohm_m2": 22.7, "resistivity_times_mean_free_path_along_worst_axis_1e-16_ohm_m2": 29.2}, "ground_state": {"method": "r²SCAN", "program": "dft", "energy_above_hull_meV_per_atom": 17, "magnetic_order": "antiferromagnetic", "kind_of_order_is_decided_in_this_method": false}, "notes_on_the_results": {"notes": ["The plasma frequency is 1.90 eV in the ab plane and 2.05 along c, with a root mean square of 1.95. On their own k-mesh, these sums have 0.65 states per eV and atom at the Fermi level.", "The resistivity times λ is 29.2 × 10⁻¹⁶ Ω m² in the ab plane and 22.7 along c, with a harmonic mean of 26.7.", "The remaining notes are on the crystal's structure and ground state.", "The magnetic order is undecided, since the lowest states are too close to rank with confidence.", "In its magnetic order, a distortion strains the crystal by up to 1.9% and shifts atoms by up to 0.03 Å, which is averaged out in the structure that is given."]}, "run_times": {"this_property": ["r²SCAN single point with band energies, 5 runs (12 atoms, 500 k-points, spin-polarised): from 43 s (bands at 78 k-points) to 93 s (bands at 320 k-points) on 16 vCPUs (AMD EPYC), summing to 5.8 min.", "BoltzTraP2, band interpolation and Boltzmann transport, 3 runs (12 atoms): from 4 s (16 bands, 78 irreducible k-points) to 8 s (18 bands, 455 irreducible k-points) on 4 vCPUs (AMD EPYC), summing to 16 s.", "Together these used 94 vCPU-minutes."]}}